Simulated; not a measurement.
{"formula": "Sr6SbAs2P", "space_group": "P2_1/c", "property": "effective masses", "method": {"name": "r²SCAN+rVV10 without spin–orbit coupling or phonons, as the bare bands' conductivity masses, averaged over each edge's carriers at 300 K", "program": "The DFT code and BoltzTraP2 26.3.1", "known_error": "In our tests against HSE06 with spin–orbit coupling, r²SCAN's mean masses were 8% off for the electrons of 12 semiconductors and 13% off for the holes of nine, which were mostly too light."}, "notes": ["A carrier's mass is the harmonic mean over directions.", "The distance to the next band is the least at one k-point, among the states within 0.1 eV of the edge.", "Spin–orbit coupling on its heavy atoms can change the masses markedly.", "Spin–orbit coupling splits a degenerate valence top, and can make the holes' density-of-states mass lighter.", "Coordinates of k are in the reciprocal axes of the conventional cell.", "The remaining notes are on the crystal's structure and ground state.", "The gap in r²SCAN+rVV10 is typically 20 to 30% too narrow, by our tests."], "structure": {"cell": {"a": 7.833, "b": 8.307, "c": 13.471, "beta": 123.64}, "sites": [["Sr", "4e", 0.1329, 0.1625, 0.4569], ["Sr", "4e", 0.2088, 0.7059, 0.3915], ["Sr", "4e", 0.4165, 0.1011, 0.2628], ["Sb", "2a", 0, 0, 0], ["As", "4e", 0.2098, 0.0623, 0.7244], ["P", "2d", 0.5, 0, 0.5]], "relaxed_in": "r²SCAN+rVV10", "starting_structure": "a calculated one from the Alexandria database"}, "values": {"electron_mass_mₑ": 0.22, "electron_masses_by_direction_mₑ": {"at 13° from c": 0.19, "along b": 0.23, "at 13° from the normal to the bc plane": 0.27}, "electron_density_of_states_mass_mₑ": 0.22, "effective_density_of_conduction_states_at_300_K_per_cm3": 2.5e+18, "conduction_bottom_at": "Γ", "distance_to_the_next_conduction_band_eV": 0.38, "hole_mass_mₑ": 2.9, "hole_masses_by_direction_mₑ": {"along b": 2.4, "at 13° from the normal to the bc plane": 3.1, "at 13° from c": 3.3}, "hole_density_of_states_mass_mₑ": 4.9, "effective_density_of_valence_states_at_300_K_per_cm3": 2.7e+20, "valence_top_at": "zone-boundary point k = (0.5, 0.5, −0.5)", "distance_to_the_next_valence_band_eV": 0.0}, "ground_state": {"method": "r²SCAN+rVV10", "program": "dft", "energy_above_hull_meV_per_atom": 97, "magnetic_order": "none"}, "notes_on_the_results": {"notes": ["The valence band comes within 0.02 eV of its top at Γ too.", "Two bands meet at the valence top, to within 5 meV."]}, "run_times": {"this_property": ["r²SCAN+rVV10 single point with band energies, 6 runs (20 atoms, 18 k-points): from 22 s (bands at 173 k-points) to 63 s (bands at 320 k-points) on 16 vCPUs, summing to 3.7 min.", "BoltzTraP2, band interpolation and Boltzmann transport (20 atoms, 12 bands, 601 irreducible k-points): 13 s on 4 vCPUs (Intel Xeon).", "Together these used 60 vCPU-minutes."]}}